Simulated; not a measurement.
{"formula": "Bi4MgO8", "space_group": "P-1", "property": "large polarons", "method": {"name": "r²SCAN, by Fröhlich's model and Feynman's solution of it, from the band masses, the Born charges and the vibrations at Γ", "program": "dft", "known_error": "In our tests on six simple semiconductors and halides, the electrons' coupling lay within 20% of the value that follows from measurements in five (listed by Devreese, arXiv:cond-mat/0004497) and was half of it in CuCl (whose measured phonon we took from memory), and holes, edges of d or f bands and compounds of Pb, Bi or Po weren't tested."}, "notes": ["Spin–orbit coupling is left out. Where an edge is made of the levels of Bi, other than s levels, it can change that carrier's mass severalfold, and the other values change with the mass.", "Masses are in electron masses, at the polar phonons' energy from each band edge, and α is the Fröhlich coupling. The model leaves out short-range forces, which can trap a carrier whatever its α.", "Here k is in the reciprocal vectors of the cell that is given."], "caution": "Some of these results are doubtful; see the notes after them.", "values": {"electron_frohlich_coupling": 2.12, "electron_polaron_binding_meV": 102, "electron_polaron_mass_m_e": 1.2, "hole_frohlich_coupling": 2.75, "hole_polaron_binding_meV": 134, "hole_polaron_mass_m_e": 2.9, "mean_longitudinal_polar_phonon_meV": 47}, "structure": {"cell": {"a": 6.262, "b": 6.27, "c": 6.454, "alpha": 110.5, "beta": 111.82, "gamma": 104.56}, "sites": [["Bi", "1a", 0, 0, 0], ["Bi", "1f", 0.5, 0, 0.5], ["Bi", "2i", 0.2978, 0.4944, 0.7212], ["Mg", "1c", 0, 0.5, 0], ["O", "2i", 0.0048, 0.6644, 0.7684], ["O", "2i", 0.0466, 0.8475, 0.2528], ["O", "2i", 0.3984, 0.6381, 0.1327], ["O", "2i", 0.4153, 0.1889, 0.2351]], "relaxed_in": "r²SCAN", "starting_structure": "a calculated one from the Materials Project"}, "ground_state": {"method": "r²SCAN", "program": "dft", "energy_above_hull_meV_per_atom": 89, "magnetic_order": "none"}, "notes_on_the_results": {"notes": ["ε∞ is 6.47 and ε₀ is 46.6, and 1/ε∞ − 1/ε₀, as a mean over directions, is 0.130. The longitudinal polar modes that screen most lie between 19 and 72 meV. One mean stands for them only roughly.", "Electrons, at a point near k = (−0.49, 0.01, 0.2): the conductivity mass is 0.75, and α uses ⟨√m⟩² = 0.83. Summed over the polar modes, α is 2.12, and with a mean phonon of 47 meV the length √(ħ/2mω) is 9.9 Å. The polaron is bound by 102 meV, and its mass is 1.2. With the band's anisotropy, the coupling adds to the polaron's mass, to first order, as α = 2.53 would in a round band. By direction and band, the masses run from about 0.39 to 3.3 or more, so one mass stands for them only roughly. At 0.25 Å⁻¹ from this edge the band is still within 0.03 eV of it, so these carriers' values are rough.", "Holes, at a point near k = (0.19, −0.63, 0.16): the conductivity mass is 1.6, and α uses ⟨√m⟩² = 1.4. Summed over the polar modes, α is 2.75, and with a mean phonon of 47 meV the length √(ħ/2mω) is 7.6 Å. The polaron is bound by 134 meV, and its mass is 2.9. Another valley at a point near k = (−0.01, 0.07, 0.45), 0.07 eV further from the gap, is left out.", "Each band within 0.12 eV of an edge is calculated out to 0.4 Å⁻¹ from it, and interpolated smoothly between the calculated directions. The conductivity mass is from the carriers' mean squared speed in those bands, by Boltzmann's weights. Their kT is set to two fifths of the phonons' energy, so that a parabolic band's current would be carried at that energy.", "For the coupling and the range of masses, a band is taken as a parabola in each direction, which understates α and the polaron's mass where it flattens further out. Where it doesn't reach the phonons' energy, the parabola is fitted where it comes nearest to that, and is rough. In the coupling, a split-off band counts by its Boltzmann factor at 300 K, or is left out if it's over 0.04 eV away and flat in some direction. A polaron's mass is the conductivity mass times the factor that Feynman's whole solution gives for the ellipsoid that best fits its band.", "With so narrow a calculated gap, ε∞ and a light band's mass can be far off, and the polarons' values with them.", "The remaining notes are on the crystal's structure and ground state.", "Learned potentials relaxed some other structures of this formula and put them higher, and DFT didn't calculate them, so one may still be lower.", "At its size, the gap in r²SCAN is typically 20 to 40% too narrow, by our tests, and can be under half the real one."]}, "run_times": {"this_property": ["r²SCAN DFPT Γ-point phonons, permittivity and Born charges with their ground state (13 atoms, 5×5×5 k-mesh, further k-points of its own for the field's response): 1.7 min on 16 vCPUs (AMD EPYC).", "r²SCAN single point with band energies, 2 runs (13 atoms, 4×4×4 k-mesh, bands at 393 k-points): 16 s each on 16 vCPUs (AMD EPYC).", "r²SCAN single point with band energies, 5 runs (13 atoms, 4×4×4 k-mesh): from 12 s (bands at 15 k-points) to 18 s (bands at 1 k-point) on 4 vCPUs (AMD EPYC), summing to 71 s.", "Together these used 40 vCPU-minutes."]}}